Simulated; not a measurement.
{"formula": "Cs2Te2", "space_group": "Pbam", "property": "point defect", "of": {"defect": "O on Te's site"}, "method": {"name": "r²SCAN+rVV10 supercell at one k-point, searched from several starting structures in PBEsol, corrected for its size, and set against HSE06's band edges", "program": "VASP 6.6.1, with our DFT code for the band edges and the permittivity, and pydefect 0.10.1 for the correction", "known_error": "This sort of defect wasn't checked systematically, but donors' levels deeper than 0.1 eV were 0.4 eV from measured ones on average, and anion vacancies' 0.6 eV, and localised holes were up to 0.8 eV too deep; formation energies were 0.5 eV off for Schottky and Frenkel pairs, nearly all in halides, and a like calculation of neutral oxygen vacancies was 0.8 eV off."}, "notes": ["Charges from +2 to −2 were calculated, in a supercell of 48 atoms whose images lie 12.1 Å apart. There, at one mean-value k-point, away from Γ, VASP relaxed 16 defect structures with PBEsol, and then, with r²SCAN+rVV10, the best at each charge that the defect held. A relaxation stops, often at its first step in the second functional, once it is predicted to gain under 4 meV more in the first or 8 meV in the second, and that gain is counted. One that runs out of steps may have up to 50 meV left. The size correction (after Kumagai and Oba) uses a static permittivity of 6.8 to 9.4 by axis.", "O₂ is taken as no richer than at 1000 K and 1 bar, and all else is at 0 K.", "The remaining notes are on the crystal's structure and ground state.", "The gap in r²SCAN+rVV10 is typically 20 to 30% too narrow, by our tests."], "caution": "Some of these results are doubtful; see the notes after them.", "values": {"host_band_gap_eV": 1.83, "stable_charges": [1, 0], "further_charges_may_be_stable": true, "transition_levels": [{"charges": "+1/0", "above_valence_band_eV": 0.28, "below_conduction_band_eV": 1.55, "kind": "hole localised at the defect"}], "formation_energy_with_fermi_level_at_valence_band_top_eV": {"+1": 1.15, "0": 1.43}, "formation_energy_with_fermi_level_in_mid_gap_eV": 1.43, "growth_for_these_energies": {"favours_the_defect": "most", "chemical_potentials_from_elements_at_0_K_eV": {"O": -2.06, "Te": -0.59}, "in_equilibrium_with": ["solid Cs₅Te₃ from the Materials Project", "solid Cs₂TeO₃ from the Materials Project"]}, "unpaired_electrons": {"+1": 1, "0": 0}}, "structure": {"cell": {"a": 6.075, "b": 11.538, "c": 4.993}, "sites": [["Cs", "4g", 0.1645, 0.1379, 0], ["Te", "4h", 0.1374, 0.4024, 0.5]], "relaxed_in": "r²SCAN+rVV10", "starting_structure": "a calculated one from the Materials Project"}, "ground_state": {"method": "r²SCAN+rVV10", "program": "our DFT code", "energy_above_hull_meV_per_atom": 0, "magnetic_order": "none"}, "notes_on_the_results": {"notes": ["Aligned by the mean electrostatic potential, HSE06's valence-band top lies 0.29 eV below r²SCAN+rVV10's, and its conduction-band bottom 0.25 eV above r²SCAN+rVV10's, whose gap is 1.29 eV with the supercell's settings. These values leave out spin–orbit coupling, which narrows the ground state's gap by 0.06 eV. Unless it is said below, a deep level stays put while those edges move, so its depth changes by that edge's shift.", "At the level (+1/0) the hole is localised on and around one O (one with 4 Cs and 1 Te neighbours). Its energy is taken from the orbital that it empties, in the distorted cell with that orbital filled, since r²SCAN would spread it out, and moves with the valence-band top from r²SCAN to HSE06.", "At a charge of 0, it has 1 Te at 2.03 Å, where Te had 1 Te at 2.80 Å, and lies 1.4 Å off the site. At a charge of −2, it has 1 Te at 2.07 Å, where Te had 1 Te at 2.80 Å (of which 1 Te is now 4.23 Å away), and lies 2.2 Å off the site. At a charge of +1 the defect has the localised hole. 46% of its orbital is on one O, with 44% on one Te nearby. The O's bond to Te, of 2.03 Å, shortens by 0.10 Å, and its 4 bonds to Cs, of 3.04 Å, lengthen by between 0.32 and 0.46 Å.", "The following capture's numbers are only for information, and aren't settled, since the energy of one of its two charges isn't. At a charge of −2 the defect can capture a hole from the valence-band top, which frees 1.22 eV. The atoms then rearrange, by 17.9 amu^½ Å in mass-weighted distance, and give 0.33 eV to phonons, so the emission peaks at 0.89 eV. Of that relaxation, 0.15 eV is the correction for the cell's size, mostly for the ions' polarisation beyond it. The motion and its forces are only those within the cell. An atom moves by 1.5 Å or more, so that distance is too long if a like site lies nearer. By the forces that set off that motion, the phonons' mean energy is 23 meV, and so the Huang–Rhys factor is 15. That makes the band 0.20 eV wide at half its height in the cold, and 0.32 eV at 300 K. The two states' parabolas cross 0.61 eV up, which is the classical barrier to capture without light. Any error in HSE06's gap passes into these energies. This capture is at the level (−1/−2), 1.22 eV above the valence-band top and 0.61 eV below the conduction-band bottom. That isn't among the levels above, since the state at a charge of −1 misses being stable by 0.04 eV where it comes nearest. In that state, with one unpaired electron and 87% of the atoms' spin on two Te, it has 1 Te at 2.03 Å, where Te had 1 Te at 2.80 Å, and lies 1.4 Å off the site.", "At a charge of −2, but for the move of the conduction-band bottom to HSE06's, electrons are bound hardly more deeply than in the perfect crystal, if at all, and may lie on the host. So that charge isn't counted. Whether a charge more negative than 0 is stable isn't known, since that turns on an energy that this method can't give.", "These numbers aren't settled, and are only for information. With the Fermi level at the valence-band top, the formation energy came out at 2.73 eV at a charge of −1 and 3.95 eV at −2. Counted from the valence-band top, the runs put the level (0/−2) at 1.26 eV.", "At a charge of −2 it has moved so far that it is really an interstitial beside a vacancy. An electron that might trap itself beside it wasn't sought. Only the nearest neighbours are listed, so longer bonds may be left out.", "The remaining notes are on the crystal's structure and ground state.", "Only estimates put some other structures of this formula higher, so one may still be lower. They rest on stored DFT results in our DFT code's r²SCAN and VASP's r²SCAN, shifted by a fit to the scale of our DFT code's r²SCAN+rVV10. Only the shift depends on structures that a learned potential relaxed."]}, "run_times": {"this_property": ["Our DFT code, r²SCAN single point, 2 runs (8 atoms): 5 s (24 k-points) and 7 s (120 k-points) on 4 vCPUs (AMD EPYC 9R45).", "Our DFT code, r²SCAN single point with band energies, 4 runs (8 atoms): from 5 s (24 k-points, bands at 17 k-points) to 22 s (24 k-points, bands at 71 k-points) on 4 vCPUs, summing to 65 s.", "Our DFT code, HSE06 single point with band energies (8 atoms, 64 k-points, bands at 3 k-points): 1.8 min on 32 vCPUs (AMD EPYC).", "Our DFT code, r²SCAN DFPT Γ-point phonons, permittivity and Born charges with their ground state (8 atoms, 64 k-points, further k-points of its own for the field's response): 3.8 min on 4 vCPUs (Intel Xeon 6975P-C).", "pydefect, finite-size charge corrections, 26 runs: 2 to 4 s each on 4 vCPUs, summing to 71 s.", "Its runs, timed or not, include those on the perfect crystal, and any on an element, but not those behind its hull of competing phases."]}}